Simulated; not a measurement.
{"formula": "TlAg(SeO3)2", "space_group": "C2/c", "property": "electric field gradients and quadrupole couplings", "method": {"name": "r²SCAN", "program": "dft", "known_error": "In our tests on 74 crystals, 83 quadrupole couplings of various elements lay typically 10% from the measured ones, and within 25% four times in five, though small ones can be far off."}, "notes": ["The gradients are for atoms at rest. Vzz is the tensor's principal value of largest size. A coupling is the size of eQVzz/h, for the isotope's tabulated quadrupole moment Q (Stone, IAEA, INDC(NDS)-0833, 2021). A site's number counts its element's sites in the structure's order.", "Spin–orbit coupling is left out, which can move the gradients at and beside Tl. In our tests it moved some heavy elements' by next to nothing, and Bi's in Bi₂Se₃ by over half.", "We haven't compared a gradient at Tl with measurement, so the known error doesn't cover it.", "The remaining notes are on the crystal's structure and ground state.", "r²SCAN puts Cu's and Ag's filled d levels too high, so such a compound's gap is typically 0.8 to 1.5 eV too narrow, and can close."], "structure": {"cell": {"a": 10.285, "b": 9.348, "c": 7.016, "beta": 115.13}, "sites": [["Tl", "4e", 0, 0.1933, 0.25], ["Ag", "4e", 0, 0.5878, 0.25], ["Se", "8f", 0.2115, 0.1158, 0.7903], ["O", "8f", 0.0883, 0.2247, 0.6043], ["O", "8f", 0.1443, 0.3843, 0.272], ["O", "8f", 0.1528, 0.0497, 0.195]], "relaxed_in": "r²SCAN", "starting_structure": "a calculated one from the Alexandria database"}, "values": {"sites": {"Tl": {"Vzz_1e21_V_per_m2": -5.35, "asymmetry": 0.46}, "Ag": {"Vzz_1e21_V_per_m2": 14.7, "asymmetry": 0.22}, "Se": {"Vzz_1e21_V_per_m2": -34.0, "asymmetry": 0.07}, "O1": {"Vzz_1e21_V_per_m2": 13.0, "asymmetry": 0.69, "Vzz_axis": "towards a neighbouring Se", "isotope": "17O", "quadrupole_coupling_size_MHz": 8.07, "highest_NQR_line_MHz": 2.25}, "O2": {"Vzz_1e21_V_per_m2": 13.5, "asymmetry": 0.54, "Vzz_axis": "towards a neighbouring Se", "isotope": "17O", "quadrupole_coupling_size_MHz": 8.33, "highest_NQR_line_MHz": 2.38}, "O3": {"Vzz_1e21_V_per_m2": 14.1, "asymmetry": 0.54, "Vzz_axis": "towards a neighbouring Se", "isotope": "17O", "quadrupole_coupling_size_MHz": 8.76, "highest_NQR_line_MHz": 2.5}}}, "ground_state": {"method": "r²SCAN", "program": "dft", "energy_above_hull_meV_per_atom": 16, "magnetic_order": "none"}, "notes_on_the_results": {"notes": ["By Löwdin's projections, O1's p orbital along the axis of Vzz holds 1.40 electrons, and the two across it 1.78 each on average; O2's p orbital along the axis of Vzz holds 1.39 electrons, and the two across it 1.78 each on average; O3's p orbital along the axis of Vzz holds 1.38 electrons, and the two across it 1.78 each on average. These counts move charge from anions to cations, so they compare only between sites with like neighbours, and to about 0.03 electron. In our tests such counts followed large changes of a gradient, but not always those of about 10%."]}, "run_times": {"this_property": ["r²SCAN single point with electric field gradients (20 atoms, 120 k-points): 11 s on 16 vCPUs (Intel Xeon).", "r²SCAN single point (20 atoms, 120 k-points): 19 s on 16 vCPUs (Intel Xeon).", "Together these used 8.0 vCPU-minutes."]}}